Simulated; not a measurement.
{"formula": "K3PaV2S6", "space_group": "C2/m", "property": "relaxed structure and formation energy", "method": {"name": "r²SCAN", "program": "dft", "known_error": "On compounds of Pa to Cm in our tests, with or without rVV10, it missed over 50 measured formation enthalpies by 0.07 to 0.08 eV per atom and 147 volumes by 2.2% on average. Its competing phases and elements may have used any of our builds. Put on one zero, their energies agreed within 0.13 meV per atom in nine of ten, but about one magnetic run in fifty ended in another state."}, "notes": ["A learned potential took the relaxation's first steps, and DFT finished it. No distortion of lower symmetry was looked for, except any that an order of spins or orbitals brings, so the crystal may be unstable against one.", "The values with spin–orbit coupling rest on a further run, with no atom moved and the spins started along c. All the others leave it out. With Pa to Cm we haven't tested the coupling's effect on the formation energy against measurement, and it can differ much between functionals and between programs.", "The hull is built from a list of measured and predicted phases of these elements, in the same method. Most of those were relaxed by a learned potential and then loosely by DFT, which in a few left the potential's cell as it was.", "In our tests the cohesive energies of 22 transition metals missed by 0.4 eV per atom on average, and a compound carries its elements' errors in proportion.", "In our tests the cohesive energies of Th to Cm missed by up to 1 eV per atom.", "A label such as K1 counts that element's sites, in the structure's order.", "Our list of phases has no other structure of this formula, so none was compared.", "Few compounds of Pa have been made, so a missing competing phase is likelier than usual.", "Protactinium has no stable isotope, so this crystal is radioactive.", "With spin–orbit coupling a gap in r²SCAN is usually too narrow, so it needn't be nearer the real one than the gap without.", "r²SCAN can choose the wrong magnetic order, or give one to a crystal that really has none."], "caution": "Some of these results are doubtful; see the notes after them.", "values": {"formation_energy_eV_per_atom": -1.601, "energy_above_hull_meV_per_atom": 11, "cohesive_energy_eV_per_atom": 4.6, "band_gap_eV": 1.12, "gap_is_direct": true, "least_direct_gap_eV": 1.12, "density_g_per_cm3": 3.92, "volume_Å3_per_atom": 22.69, "magnetic_order": "antiferromagnetic", "kind_of_order_is_decided_in_this_method": true, "net_moment_μB_per_formula_unit": 0.0, "formation_energy_with_spin_orbit_eV_per_atom": -1.606, "band_gap_with_spin_orbit_eV": 0.96, "dimensions_of_bonding": 3, "is_polar": false, "nearest_neighbours_Å": {"V–S": 2.57, "Pa–S": 2.67, "K–S": 3.08}, "neighbours": {"K1": "6 S (2 at 3.08 and 4 at 3.16 Å)", "K2": "6 S (2 at 3.08 and 4 at 3.16 Å)", "Pa": "6 S at 2.67 Å [PaS₆ octahedron, angles 86 to 94°]", "V": "6 S at 2.57 Å [VS₆ octahedron, angles 85 to 92°]", "S1": "2 V at 2.57 Å, 1 Pa at 2.67 Å and 3 K (1 at 3.08 and 2 at 3.16 Å)", "S2": "2 V at 2.57 Å, 1 Pa at 2.67 Å and 3 K (1 at 3.08 and 2 at 3.16 Å)"}, "shortest_distances_of_other_pairs_Å": {"K–K": 3.77, "V–V": 3.78, "Pa–V": 3.78}, "lowest_mixture_of_other_formulas": [{"formula": "K3PaS4", "space_group": "P2/c", "share_of_atoms": 0.667, "formation_energy_eV_per_atom": -1.758, "structure_is_by_analogy": true}, {"formula": "VS", "space_group": "P6_3/mmc", "share_of_atoms": 0.333, "formation_energy_eV_per_atom": -1.319, "structure_is_from": "the Materials Project"}], "energy_above_that_mixture_meV_per_atom": 11}, "structure": {"cell": {"a": 6.544, "b": 11.336, "c": 7.657, "beta": 106.56}, "sites": [["K", "2a", 0, 0, 0], ["K", "4g", 0, 0.3337, 0], ["Pa", "2d", 0, 0.5, 0.5], ["V", "4h", 0, 0.1667, 0.5], ["S", "4i", 0.2199, 0, 0.6935], ["S", "8j", 0.2369, 0.3277, 0.6937]], "relaxed_in": "r²SCAN", "before_relaxation": {"source": "a calculated one from the Alexandria database", "space_group": "C2/m", "cell": {"a": 6.559, "b": 11.356, "c": 7.658, "beta": 106.62}, "sites": [["K", "2a", 0, 0, 0], ["K", "4g", 0, 0.3349, 0], ["Pa", "2d", 0, 0.5, 0.5], ["V", "4h", 0, 0.1667, 0.5], ["S", "4i", 0.212, 0, 0.6898], ["S", "8j", 0.2391, 0.3243, 0.6902]]}}, "notes_on_the_results": {"notes": ["Through its 6 S, Pa shares edges with 6 V. Through its 6 S, V shares edges with 3 Pa and 3 V. That count leaves out K.", "The formation energy is relative to bcc K, tetragonal Pa, bcc V and orthorhombic S₈.", "The band gap is direct, at the zone-boundary point k = (0, 0, 0.5). Here k is in the reciprocal axes of the conventional cell.", "Without a U, the gap in r²SCAN of a compound with moments on an open d shell can be several times too narrow."]}, "run_times": {"relaxation_and_ground_state": ["The learned potential PET-OMat, first guess at the structure, which DFT may not use (12 atoms): 8 s on 4 vCPUs (AMD EPYC).", "r²SCAN single point, 5 runs (12 atoms): from 18 s (80 k-points, spin-polarised, light settings) to 29 s (84 k-points, spin-polarised, light settings) on 4 vCPUs (Intel Xeon), summing to 1.8 min.", "r²SCAN single point, 15 runs (spin-polarised): from 6 s to 30 s (both of those: 24 atoms, 45 k-points, light settings) on 16 vCPUs, summing to 3.7 min.", "r²SCAN relaxation, 2 runs (12 atoms, spin-polarised): 20 s (32 k-points, 5 steps) and 35 s (84 k-points, 6 steps) on 16 vCPUs (Intel Xeon).", "r²SCAN single point (12 atoms, 84 k-points, spin-polarised, light settings): 47 s on 4 vCPUs (Intel Xeon).", "r²SCAN single point (24 atoms, 42 k-points, spin-polarised, light settings): 26 s on 16 vCPUs (Intel Xeon).", "r²SCAN single point with band energies, 2 runs (12 atoms, 180 k-points, spin-polarised): 36 s (bands at 108 k-points) and 50 s (bands at 45 k-points) on 16 vCPUs (Intel Xeon).", "r²SCAN single point with band energies (12 atoms, 3×3×3 k-mesh, bands at 9 k-points, spin-polarised): 41 s on 4 vCPUs (Intel Xeon).", "r²SCAN+SOC single point with band energies, 2 runs (12 atoms, 3×3×3 k-mesh): 17 s (bands at 9 k-points) and 28 s (with a search for the band edges over many further k-points) on 16 vCPUs (Intel Xeon).", "Together these used 2.2 vCPU-hours."]}}